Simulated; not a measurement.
{"formula": "Ba2BiTaO6", "space_group": "C2/m", "property": "shifts of the vibrations at Γ with pressure", "method": {"name": "harmonic modes at Γ, from force constants by perturbation theory in r²SCAN, in cells with 2% less and more volume, with the shape and atoms relaxed", "program": "The DFT code, with our own scripts for the modes and their slopes", "known_error": "In our tests on 14 insulators without moments, half of 62 measured slopes, all under 10 cm⁻¹ per GPa, were met within 0.4, and nine in ten within 1.1."}, "notes": ["A Grüneisen parameter is −d ln ν/d ln V, and a slope is that times the frequency over the bulk modulus, both at zero pressure and 0 K.", "In our tests, two codes' Grüneisen parameters differed by up to 0.15 for lines above 170 cm⁻¹, and mostly by up to 0.4 for those from 90 to 150, and none under 90 was compared. For a line near 90 cm⁻¹ that pressure softens fast, they were −5.9 and −4.4.", "Polar modes are taken at their transverse frequencies.", "The cell's angles change too, so the axes' changes needn't add up to the volume's.", "Wavevectors q are in the reciprocal axes of the conventional cell.", "The vibrations are calculated without spin–orbit coupling, which can shift them with such heavy atoms.", "The remaining notes are on the crystal's structure and ground state.", "With spin–orbit coupling a gap in r²SCAN is usually too narrow, so it needn't be nearer the real one than the gap without."], "caution": "Some of these results are doubtful; see the notes after them.", "values": {"highest_mode_slope_cm-1_per_GPa": 6.2, "highest_mode_gruneisen_parameter": 1.09, "least_gruneisen_parameter_of_modes_from_50_cm-1": -0.03, "modes": [{"frequency_cm-1": 56, "symmetry": "Bg", "allowed_in": "Raman", "gruneisen_parameter": 3.7, "slope_cm-1_per_GPa": 1.5, "kinetic_energy_and_motion": "O 97%; turns TaO₆ groups"}, {"frequency_cm-1": 60, "symmetry": "Bg", "allowed_in": "Raman", "gruneisen_parameter": 4.3, "slope_cm-1_per_GPa": 1.9, "kinetic_energy_and_motion": "O 86%; turns TaO₆ groups"}, {"frequency_cm-1": 83, "symmetry": "Au", "allowed_in": "infrared", "gruneisen_parameter": 9.5, "slope_cm-1_per_GPa": 5.8, "kinetic_energy_and_motion": "O 56%, Ba 34%"}, {"frequency_cm-1": 87, "symmetry": "Bu", "allowed_in": "infrared", "gruneisen_parameter": 14.0, "slope_cm-1_per_GPa": 9.0, "kinetic_energy_and_motion": "O 53%, Bi 32%"}, {"frequency_cm-1": 98, "symmetry": "Bu", "allowed_in": "infrared", "gruneisen_parameter": 7.5, "slope_cm-1_per_GPa": 5.5, "kinetic_energy_and_motion": "Bi 58%, O 23%"}, {"frequency_cm-1": 100, "symmetry": "Ag", "allowed_in": "Raman", "gruneisen_parameter": 2.8, "slope_cm-1_per_GPa": 2.1, "kinetic_energy_and_motion": "Ba 100%"}, {"frequency_cm-1": 103, "symmetry": "Bg", "allowed_in": "Raman", "gruneisen_parameter": 3.0, "slope_cm-1_per_GPa": 2.2, "kinetic_energy_and_motion": "Ba 82%, O 18%"}, {"frequency_cm-1": 104, "symmetry": "Bu", "allowed_in": "infrared", "gruneisen_parameter": 3.7, "slope_cm-1_per_GPa": 2.9, "kinetic_energy_and_motion": "Ba 55%, Bi 27%"}, {"frequency_cm-1": 109, "symmetry": "Ag", "allowed_in": "Raman", "gruneisen_parameter": 3.0, "slope_cm-1_per_GPa": 2.4, "kinetic_energy_and_motion": "Ba 97%"}, {"frequency_cm-1": 109, "symmetry": "Au", "allowed_in": "infrared", "gruneisen_parameter": 5.2, "slope_cm-1_per_GPa": 4.2, "kinetic_energy_and_motion": "Bi 58%, Ba 28%"}, {"frequency_cm-1": 119, "symmetry": "Bu", "allowed_in": "infrared", "gruneisen_parameter": 5.4, "slope_cm-1_per_GPa": 4.7, "kinetic_energy_and_motion": "Ba 51%, O 31%, Ta 17%"}, {"frequency_cm-1": 177, "symmetry": "Au", "allowed_in": "infrared", "gruneisen_parameter": 0.06, "slope_cm-1_per_GPa": 0.1, "kinetic_energy_and_motion": "O 95%; bends TaO₆ groups"}, {"frequency_cm-1": 181, "symmetry": "Au", "allowed_in": "infrared", "gruneisen_parameter": -0.03, "slope_cm-1_per_GPa": 0.0, "kinetic_energy_and_motion": "O 92%; bends TaO₆ groups"}, {"frequency_cm-1": 183, "symmetry": "Ag", "allowed_in": "Raman", "gruneisen_parameter": 3.06, "slope_cm-1_per_GPa": 4.1, "kinetic_energy_and_motion": "O 97%; turns TaO₆ groups"}, {"frequency_cm-1": 222, "symmetry": "Bu", "allowed_in": "infrared", "gruneisen_parameter": 1.38, "slope_cm-1_per_GPa": 2.3, "kinetic_energy_and_motion": "O 58%, Ta 32%; bends TaO₆ groups"}, {"frequency_cm-1": 232, "symmetry": "Au", "allowed_in": "infrared", "gruneisen_parameter": 0.98, "slope_cm-1_per_GPa": 1.7, "kinetic_energy_and_motion": "Ta 58%, O 32%; bends TaO₆ groups"}, {"frequency_cm-1": 237, "symmetry": "Bu", "allowed_in": "infrared", "gruneisen_parameter": 1.25, "slope_cm-1_per_GPa": 2.2, "kinetic_energy_and_motion": "Ta 55%, O 33%; bends TaO₆ groups"}, {"frequency_cm-1": 246, "symmetry": "Bu", "allowed_in": "infrared", "gruneisen_parameter": 1.49, "slope_cm-1_per_GPa": 2.7, "kinetic_energy_and_motion": "O 65%, Ta 29%; bends TaO₆ groups"}, {"frequency_cm-1": 355, "symmetry": "Bg", "allowed_in": "Raman", "gruneisen_parameter": 0.34, "slope_cm-1_per_GPa": 0.9, "kinetic_energy_and_motion": "O 99%; bends TaO₆ groups"}, {"frequency_cm-1": 360, "symmetry": "Ag", "allowed_in": "Raman", "gruneisen_parameter": 0.46, "slope_cm-1_per_GPa": 1.2, "kinetic_energy_and_motion": "O 100%; bends TaO₆ groups"}, {"frequency_cm-1": 377, "symmetry": "Ag", "allowed_in": "Raman", "gruneisen_parameter": 0.79, "slope_cm-1_per_GPa": 2.2, "kinetic_energy_and_motion": "O 100%; bends TaO₆ groups"}, {"frequency_cm-1": 383, "symmetry": "Au", "allowed_in": "infrared", "gruneisen_parameter": 1.7, "slope_cm-1_per_GPa": 4.8, "kinetic_energy_and_motion": "O 99%; stretches Ta–O antisymmetrically"}, {"frequency_cm-1": 392, "symmetry": "Bu", "allowed_in": "infrared", "gruneisen_parameter": 1.84, "slope_cm-1_per_GPa": 5.3, "kinetic_energy_and_motion": "O 99%; stretches Ta–O antisymmetrically"}, {"frequency_cm-1": 405, "symmetry": "Bu", "allowed_in": "infrared", "gruneisen_parameter": 1.84, "slope_cm-1_per_GPa": 5.5, "kinetic_energy_and_motion": "O 99%; stretches Ta–O antisymmetrically"}, {"frequency_cm-1": 544, "symmetry": "Ag", "allowed_in": "Raman", "gruneisen_parameter": 2.01, "slope_cm-1_per_GPa": 8.1, "kinetic_energy_and_motion": "O 100%; stretches Ta–O antisymmetrically"}, {"frequency_cm-1": 546, "symmetry": "Bg", "allowed_in": "Raman", "gruneisen_parameter": 1.94, "slope_cm-1_per_GPa": 7.8, "kinetic_energy_and_motion": "O 100%; stretches Ta–O antisymmetrically"}, {"frequency_cm-1": 774, "symmetry": "Ag", "allowed_in": "Raman", "gruneisen_parameter": 1.09, "slope_cm-1_per_GPa": 6.2, "kinetic_energy_and_motion": "O 100%; stretches Ta–O symmetrically"}], "bulk_modulus_GPa": 136, "percent_change_of_axes_for_1_percent_of_volume": {"a": 0.34, "b": 0.37, "c": 0.26}}, "structure": {"cell": {"a": 10.462, "b": 6.046, "c": 6.11, "beta": 125.29}, "sites": [["Ba", "4i", 0.2488, 0, 0.7442], ["Bi", "2a", 0, 0, 0], ["Ta", "2d", 0, 0.5, 0.5], ["O", "4i", 0.2712, 0, 0.2073], ["O", "8j", 0.0347, 0.2678, 0.3073]], "relaxed_in": "r²SCAN", "starting_structure": "a calculated one from the Materials Project"}, "ground_state": {"method": "r²SCAN", "program": "dft", "energy_above_hull_meV_per_atom": 10, "magnetic_order": "none"}, "notes_on_the_results": {"notes": ["Its harmonic spectrum, by frozen waves, has a mode of 24i cm⁻¹ at q = (0, 2/5, 0), so the crystal may distort at 0 K, and all of this is for the undistorted structure.", "The remaining notes are on the crystal's structure and ground state.", "Without spin–orbit coupling, a wide gap in r²SCAN of an oxide of Bi is typically within about 10% of the measured edge of absorption."]}, "run_times": {"this_property": ["r²SCAN relaxation in a fixed cell, 7 runs (10 atoms, 6×6×6 k-mesh): from 7 s (2 steps) to 13 s (4 steps) on 16 vCPUs (AMD EPYC), summing to 75 s.", "r²SCAN DFPT Γ-point phonons with their ground state, 3 runs (10 atoms, 105 k-points): 15 to 25 s each on 16 vCPUs (AMD EPYC), summing to 57 s.", "Together these used 35 vCPU-minutes."]}}